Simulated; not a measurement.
{"formula": "ThRh3", "space_group": "Pm-3m", "property": "relaxed structure and ground state", "method": {"name": "optB86b-vdW", "program": "VASP 6.6.1", "in_general": "The crystal is relaxed with density functional theory in VASP, a plane-wave PAW code, using optB86b-vdW, a nonlocal van der Waals functional, with spin. DFT starts from a learned potential's guess (PET-MAD or PET-OMat) where that lies near the starting structure, and from the starting structure too where the guess goes far. A few collinear magnetic orders are tried wherever a moment survives, and the relaxation keeps the starting symmetry unless such an order lowers it. All this is at 0 K, for perfectly ordered crystals, without zero-point energy, spin–orbit coupling or a Hubbard U. VASP gives the energies, forces and stresses, and our own optimiser moves the atoms and the cell, with the stress corrected for the finite cutoff."}, "notes": ["Thorium has no stable isotope, so this crystal is radioactive."], "structure": {"cell": {"a": 4.102}, "sites": [["Th", "1a", 0, 0, 0], ["Rh", "3c", 0, 0.5, 0.5]], "relaxed_in": "optB86b-vdW", "starting_structure": "a measured one from the Crystallography Open Database", "before_relaxation": {"space_group": "Pm-3m", "cell": {"a": 4.146}, "sites": [["Th", "1a", 0, 0, 0], ["Rh", "3c", 0, 0.5, 0.5]]}}, "values": {"volume_Å3_per_atom": 17.26, "density_g_per_cm3": 13.01, "formation_energy_eV_per_atom": -0.7, "band_gap_eV": 0.0, "magnetic_order": "none"}, "measured": ["Measured at an unlisted temperature: a = 4.146 Å (Murabayashi and Kleykamp, Journal of the Less-Common Metals 39, 235, 1975; COD 1522560). The relaxed volume is 3.1% smaller."], "notes_on_the_results": {"notes": ["Relaxed ThRh₃: space group Pm-3m, 4 atoms in the primitive cell, 17.26 Å³ per atom, 13.01 g/cm³", "Neighbours: Th has 12 Rh at 2.90 Å [cuboctahedron]. Rh has 4 Th at 2.90 Å and 8 Rh at 2.90 Å [cuboctahedron].", "Formation energy: −0.700 eV per atom, from fcc Th (space group Fm-3m) and fcc Rh (space group Fm-3m).", "Magnetism: no moments. No lower state came from starting with parallel spins.", "Band gap (optB86b-vdW): none, so it is a metal. The density of states at the Fermi level, averaged over about 0.1 eV, is 0.85 per eV per atom."]}, "run_times": {"this_calculation": ["VASP, optB86b-vdW single point, 3 runs (4 atoms, light settings): from 16 s (5×5×5 k-mesh, spin-polarised) to 32 s (500 k-points, spin-polarised) on 16 vCPUs, summing to 68 s.", "The learned potential PET-OMat, finite-difference Hessian to precondition DFT's relaxation, 2 runs (4 atoms): 6 to 7 s each on 4 vCPUs (AMD EPYC).", "VASP, optB86b-vdW relaxation, 2 runs (4 atoms, 3 steps): 52 s (7×7×7 k-mesh) and 1.9 min (1,458 k-points) on 16 vCPUs (Intel Xeon).", "VASP, optB86b-vdW single point with band energies (4 atoms, 686 k-points, bands at 78 k-points): 60 s on 16 vCPUs (Intel Xeon).", "Together these used 79 vCPU-minutes."]}}